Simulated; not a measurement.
{"formula": "YCr2Fe2", "space_group": "I4/mmm", "property": "magnetic moments under pressure", "method": {"name": "r²SCAN, from cells of slightly less and more volume with the shape and atoms relaxed, at 0 K", "program": "dft", "known_error": "In our tests of r²SCAN on three strongly magnetic metals, the net moment's fall with pressure was within 12% of the measured one in two of them, but three times too small in YFe₂, and in 29 crystals whose d ln m/d ln V was 1 or more, another meta-GGA found no magnetic order in half, and typically differed by a factor of two in the rest."}, "notes": ["r²SCAN can give V, Cr or Mn moments that are too large, or that the real metal lacks, and may then make it far too soft. In one test, on ten metals in which a third or more of the atoms were of those elements and had at least 1 μB, three bulk moduli were 24 to 43% below the measured ones, and the rest within 18%.", "The remaining notes are on the crystal's structure and ground state.", "r²SCAN can give a metal moments that are too large, or that the real one lacks, and can choose the wrong order."], "caution": "Some of these results are doubtful; see the notes after them.", "values": {"log_moment_slope_with_log_volume": 2.23, "hydrostatic_bulk_modulus_GPa": 67.8}, "structure": {"cell": {"a": 4.101, "c": 9.584}, "sites": [["Y", "2a", 0, 0, 0], ["Cr", "4d", 0, 0.5, 0.25], ["Fe", "4e", 0, 0, 0.3793]], "relaxed_in": "r²SCAN", "starting_structure": "a calculated one from the Alexandria database"}, "ground_state": {"method": "r²SCAN", "program": "dft", "energy_above_hull_meV_per_atom": 318, "magnetic_order": "ferrimagnetic"}, "notes_on_the_results": {"notes": ["With 2% less and more volume (steps of 0.02 in ln V), and the shape and atoms relaxed, in the same magnetic order, the pressure changes by +1.48 and −1.23 GPa, which is a bulk modulus of 67.8 GPa. Each 1% of volume changes a by 0.31% and c by 0.39%.", "The integral of the spin density's size, which is 2.08 μB per atom, changes by −4.38% when squeezed and by +4.55% when stretched, so d ln m/d ln V is 2.23. The net moment changes by −0.067 and +0.133 μB per formula unit.", "Its elastic constants give a hydrostatic bulk modulus of 71.6 GPa instead, so the modulus and any slopes are rough."]}, "run_times": {"this_property": ["r²SCAN relaxation in a fixed cell, 5 runs (5 atoms, 1,152 k-points, spin-polarised): from 12 s to 31 s (both of those: 3 steps) on 16 vCPUs (Intel Xeon), summing to 94 s."]}}